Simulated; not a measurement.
{"formula": "MnAl", "space_group": "P4/mmm", "property": "Bader charges", "method": {"name": "r²SCAN, with Bader's analysis of the density", "program": "our DFT code", "known_error": "In our tests on over 100 crystals, our DFT code's and VASP's mean charges of an element differed by 0.01 e in the median, and by about 0.3 e at most, in perchlorates, where our DFT code's match a calculation with all the electrons."}, "notes": ["A Bader charge is not an oxidation state: in a salt it's usually smaller, and in an alloy it also counts how the atoms share the space.", "Our own script averages the atoms' charges, and gives any maximum of the density on a bond between two like atoms of a non-metal or metalloid to those atoms.", "Electrons between the atoms, as in an electride, count as an atom's unless the density has a maximum there.", "The remaining notes are on the crystal's structure and ground state.", "r²SCAN can give a metal moments that are too large, or that the real one lacks, and can choose the wrong order.", "r²SCAN's large moments on Mn made several metals' volumes over 5% too large in our tests."], "structure": {"cell": {"a": 2.786, "c": 3.578}, "sites": [["Mn", "1a", 0, 0, 0], ["Al", "1d", 0.5, 0.5, 0.5]], "relaxed_in": "r²SCAN", "starting_structure": "a calculated one from the Materials Project"}, "values": {"mean_charges_e": {"Mn": -0.51, "Al": 0.51}, "mean_basin_volumes_Å3": {"Mn": 15.7, "Al": 12.1}}, "ground_state": {"method": "r²SCAN", "program": "our DFT code", "energy_above_hull_meV_per_atom": 0, "magnetic_order": "antiferromagnetic"}, "run_times": {"this_property": ["Our DFT code, r²SCAN single point with Bader charges (4 atoms, 3,888 k-points, spin-polarised): 35 s on 4 vCPUs (Intel Xeon)."]}}